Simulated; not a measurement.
{"formula": "FeTeS", "space_group": "Pmn2_1", "property": "relaxed structure and formation energy", "method": {"name": "r²SCAN", "program": "dft", "known_error": "On compounds other than oxides and halides in our tests, it missed measured formation enthalpies by 0.06 eV per atom and volumes by 1.6% on average. Its competing phases and elements may have used any of our builds. Put on one zero, their energies agreed within 0.13 meV per atom in nine of ten, but about one magnetic run in fifty ended in another state."}, "notes": ["A learned potential took the relaxation's first steps, and DFT finished it. No distortion of lower symmetry was looked for, except any that an order of spins or orbitals brings, so the crystal may be unstable against one.", "The values with spin–orbit coupling rest on a further run, with no atom moved. All the others leave it out.", "The hull is built from a list of measured and predicted phases of these elements, in the same method. Most of those were relaxed by a learned potential and then loosely by DFT, which in a few left the potential's cell as it was.", "In our tests the cohesive energies of 22 transition metals missed by 0.4 eV per atom on average, and a compound carries its elements' errors in proportion.", "Our list of phases has no other structure of this formula, so none was compared."], "caution": "Some of these results are doubtful; see the notes after them.", "structure": {"cell": {"a": 3.657, "b": 4.843, "c": 5.852}, "sites": [["Fe", "2a", 0, 0.2242, 0], ["Te", "2a", 0, 0.4643, 0.3736], ["S", "2a", 0, 0.0376, 0.6354]], "relaxed_in": "r²SCAN", "before_relaxation": {"source": "a calculated one from the Open Quantum Materials Database", "space_group": "Pmn2_1", "cell": {"a": 3.654, "b": 4.848, "c": 5.848}, "sites": [["Fe", "2a", 0, 0.2206, 0], ["Te", "2a", 0, 0.467, 0.3728], ["S", "2a", 0, 0.0328, 0.639]]}}, "values": {"formation_energy_eV_per_atom": -0.196, "energy_above_hull_meV_per_atom": 171, "cohesive_energy_eV_per_atom": 3.49, "band_gap_eV": 0.74, "gap_is_direct": false, "least_direct_gap_eV": 0.93, "density_g_per_cm3": 6.91, "volume_Å3_per_atom": 17.27, "magnetic_order": "none", "formation_energy_with_spin_orbit_eV_per_atom": -0.192, "band_gap_with_spin_orbit_eV": 0.72, "least_direct_gap_with_spin_orbit_eV": 0.89, "dimensions_of_bonding": 3, "is_polar": true, "nearest_neighbours_Å": {"Fe–S": 2.32, "Fe–Te": 2.48}, "neighbours": {"Fe": "3 S (1 at 2.32 and 2 at 2.36 Å) and 3 Te at 2.48 Å [FeS₃Te₃ octahedron, angles 82 to 101°]", "Te": "3 Fe at 2.48 Å and 1 S at 2.57 Å", "S": "3 Fe (1 at 2.32 and 2 at 2.36 Å) and 1 Te at 2.57 Å"}, "shortest_distances_of_other_pairs_Å": {"Fe–Fe": 3.66}, "lowest_mixture_of_other_formulas": [{"formula": "FeS", "space_group": "P4/nmm", "share_of_atoms": 0.667, "formation_energy_eV_per_atom": -0.55, "structure_is_from": "the Materials Project"}, {"formula": "Te", "share_of_atoms": 0.333}], "energy_above_that_mixture_meV_per_atom": 171}, "notes_on_the_results": {"notes": ["Through its 3 S, Fe shares corners with 6 Fe (Fe–S–Fe 101 to 121°). That count leaves out Te.", "The formation energy is relative to ferromagnetic bcc Fe, trigonal Te and orthorhombic S₈.", "This is the lowest state found from seven collinear starts. With the two compared states relaxed and with the full k-points, the best magnetic state is antiferromagnetic, with moments of up to 3.1 μB, and lies 66 meV per Fe higher.", "The band gap is indirect, from a point near k = (0, 0.37, 0) to a point near k = (0.16, 0.5, 0). The least direct gap lies at a point near k = (0, 0.42, 0). Here k is in the reciprocal axes of the conventional cell.", "Without spin–orbit coupling, a narrow gap in r²SCAN of a compound of Sb, Te, Hg or Tl can be too wide as well as too narrow."]}, "run_times": {"relaxation_and_ground_state": ["The learned potential PET-OMat, first guess at the structure, which DFT may not use (6 atoms): 13 s on 4 vCPUs (AMD EPYC).", "r²SCAN single point, 12 runs: from 7 s (6 atoms, 120 k-points, light settings) to 50 s (12 atoms, 150 k-points, spin-polarised, light settings) on 4 vCPUs, summing to 3.8 min.", "r²SCAN single point, 2 runs (spin-polarised): 15 s (12 atoms, 144 k-points, light settings) and 17 s (6 atoms, 700 k-points) on 16 vCPUs (AMD EPYC).", "r²SCAN relaxation (6 atoms, 200 k-points, 6 steps): 19 s on 4 vCPUs (AMD EPYC).", "r²SCAN relaxation (6 atoms, 320 k-points, spin-polarised, 8 steps): 30 s on 16 vCPUs (AMD EPYC).", "r²SCAN single point with band energies, 2 runs (6 atoms, 224 k-points): 8 s (bands at 33 k-points) and 17 s (bands at 214 k-points) on 4 vCPUs (AMD EPYC).", "r²SCAN+SOC single point with band energies (6 atoms, 120 k-points, bands at 16 k-points): 16 s on 4 vCPUs (AMD EPYC).", "Together these used 37 vCPU-minutes."]}}